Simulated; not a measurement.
{"formula": "ScNbSb", "space_group": "I4/mmm", "property": "Mössbauer parameters", "of": {"nucleus": "121Sb"}, "method": {"name": "r²SCAN", "program": "dft", "known_error": "In our tests its isomer shifts missed 16 measured ones by 0.5 mm/s on average, and its quadrupole couplings missed 83 measured ones of various elements, three of them Sb's, by 10% in the median."}, "notes": ["The parameters are for atoms at rest. Velocities are for the γ ray of 37.13 keV. The coupling is eQVzz, for the ground level's tabulated quadrupole moment Q of −543 mb (Stone, IAEA, INDC(NDS)-0833, 2021).", "The isomer shift is against InSb, from the density at the nucleus by a straight line that is fitted to the measured shifts of 16 sites. In our tests that line put InSb itself at +0.47 mm/s, and not at zero. How well it ranks similar crystals hasn't been tested.", "Spin–orbit coupling is left out, which can move the gradients at and beside Sb. In our tests it moved some heavy elements' by next to nothing, and Bi's in Bi₂Se₃ by over half."], "caution": "Some of these results are doubtful; see the notes after them.", "values": {"sites": {"Sb": {"isomer_shift_mm_per_s": 2.19, "quadrupole_coupling_mm_per_s": 0.04, "Vzz_1e21_V_per_m2": -0.08, "asymmetry": 0, "Vzz_axis": "along c (towards a neighbouring Sc)"}}}, "structure": {"cell": {"a": 4.083, "c": 15.259}, "sites": [["Sc", "4e", 0, 0, 0.1682], ["Nb", "4c", 0, 0.5, 0], ["Sb", "4e", 0, 0, 0.3611]], "relaxed_in": "r²SCAN", "starting_structure": "a calculated one, made by putting other elements into a structure from the Materials Project or the Crystallography Open Database and relaxing it with the learned potential PET-OMat"}, "ground_state": {"method": "r²SCAN", "program": "dft", "energy_above_hull_meV_per_atom": 34, "magnetic_order": "none"}, "notes_on_the_results": {"notes": ["At Sb, a coarser mesh of k-points changes the quadrupole coupling by 0.01 mm/s.", "By Löwdin's projections, Sb's valence shell holds 1.48 s and 3.86 p electrons, of which the p orbital along the axis of Vzz holds 1.30 electrons, and the two across it 1.28 each on average. These counts move charge from anions to cations, so they compare only between sites with like neighbours, and to about 0.03 electron. In our tests an imbalance of under 0.2 electron followed the gradient poorly. In a few test crystals an s electron was worth about −19 mm/s of shift, and a p electron +1."]}, "run_times": {"this_property": ["r²SCAN single point with electric field gradients (6 atoms, 3,087 k-points): 9 s on 16 vCPUs (AMD EPYC).", "r²SCAN single point with electric field gradients (6 atoms, 1,728 k-points): 22 s on 4 vCPUs (AMD EPYC).", "r²SCAN single point (6 atoms, 800 k-points): 20 s on 4 vCPUs (AMD EPYC).", "Together these used 5.2 vCPU-minutes."]}}